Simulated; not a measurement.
{"formula": "ScZrRuZn", "space_group": "P4mm", "property": "Bader charges", "method": {"name": "r²SCAN, with Bader's analysis of the density", "program": "our DFT code", "known_error": "In our tests on over 100 crystals, our DFT code's and VASP's mean charges of an element differed by 0.01 e in the median, and by about 0.3 e at most, in perchlorates, where our DFT code's match a calculation with all the electrons."}, "notes": ["A Bader charge is not an oxidation state: in a salt it's usually smaller, and in an alloy it also counts how the atoms share the space.", "Our own script averages the atoms' charges, and gives any maximum of the density on a bond between two like atoms of a non-metal or metalloid to those atoms.", "Electrons between the atoms, as in an electride, count as an atom's unless the density has a maximum there."], "structure": {"cell": {"a": 3.275, "c": 6.617}, "sites": [["Sc", "1a", 0, 0, 0], ["Zr", "1a", 0, 0, 0.4777], ["Ru", "1b", 0.5, 0.5, 0.2474], ["Zn", "1b", 0.5, 0.5, 0.744]], "relaxed_in": "r²SCAN", "starting_structure": "a calculated one from the Alexandria database"}, "values": {"mean_charges_e": {"Sc": 1.5, "Zr": 1.42, "Ru": -1.79, "Zn": -1.14}, "mean_basin_volumes_Å3": {"Sc": 11.1, "Zr": 14.5, "Ru": 24.0, "Zn": 21.4}}, "ground_state": {"method": "r²SCAN", "program": "our DFT code", "energy_above_hull_meV_per_atom": 33, "magnetic_order": "none"}, "run_times": {"this_property": ["Our DFT code, r²SCAN single point with Bader charges (4 atoms, 2,744 k-points): 28 s on 4 vCPUs (AMD EPYC)."]}}